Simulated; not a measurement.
{"material": "amorphous AlTaO₄ on InP", "family": "amorphous insulators on silicon, germanium and other cubic channels", "design": {"channel": "InP", "host": "Ta", "guest": "Al", "share": 0.5, "nitrogen": 0}, "what": "one cell of amorphous AlTaO₄", "formula": "Al18Ta18O72", "method": "Quenched from the melt with the learned potential PET-MAD, which also gave the vibrations, and relaxed with its cell in r²SCAN (our DFT code). The gap with vibrations is from one snapshot, so its difference from the gap at rest is noisy. A gap is at Γ. It passes over one filled level for every 20 anions, and up to as many empty ones that are spread over fewer than ten atoms. The optical permittivity is from r²SCAN in VASP.", "check_against_measurements": {"summary": "This method failed its check, against internal photoemission from one group on 12 channels and photoemission from seven groups on silicon. Between channels, a change in the insulator's conduction edge over the channel's valence edge was 0.68 eV off (root mean square), where 0.5 was allowed and predicting no change gives 0.70. A change of insulator was 0.69 eV off for electrons, against 0.64, and 0.87 for holes, against 0.92. Without silica, both were about twice as far off as predicting no change. Against internal photoemission, the conduction edges of insulators other than silica lay 0.5 eV too low on silicon, on average, and 0.5 eV too high on germanium. Barriers for holes were 0.7 eV too high on average, and Al₂O₃'s and HfO₂'s on silicon 0.9 to 2.3 eV too high. Nine of the alloy channels weren't compared, SiGe among them. The channel's gap, which the barrier for electrons subtracts, is unchecked, as are the density, the permittivity and the bonds.", "properties": {}}, "caveats": ["By our own rule, a cell is partly crystallised if its cations' strongest Bragg peak is over half a perfect crystal's. Glassy ones have 0.15 to 0.4 of it, and some lie between.", "The hybrid's gaps of these glasses can miss those of real films by about 2 eV either way. Silica's is 9.9 eV against a measured 8.9 (Afanas'ev and Stesmans, 2000)."], "quench_ps": 14.1, "partly_crystallised": false, "density_g_cm3": 5.357, "optical_permittivity_zz": 3.327, "gap_ev": {"r2scan": 4.18, "hse06": 5.302, "dielectric_dependent_pbe0": 6.562, "dielectric_dependent_pbe0_with_vibrations": 6.392}, "cations": {"Al": {"anions_around": 4.5, "median_bond_angstrom": 1.803}, "Ta": {"anions_around": 5.778, "median_bond_angstrom": 1.987}}, "largest_force_left_ev_angstrom": 0.031, "structure_from_learned_potential": {"lattice_angstrom": [[11.516, 0.0, 0.0], [0.0, 11.516, 0.0], [0.0, 0.0, 11.516]], "sites_fractional": [["O", 0.1607, 0.4104, 0.6512], ["Al", 0.3153, 0.1116, 0.3319], ["O", 0.9389, 0.7158, 0.9329], ["O", 0.9728, 0.2973, 0.7113], ["Ta", 0.4337, 0.4673, 0.8978], ["Al", 0.357, 0.6549, 0.7383], ["O", 0.0786, 0.8529, 0.2341], ["O", 0.969, 0.0907, 0.8413], ["Al", 0.9708, 0.494, 0.4074], ["O", 0.7767, 0.8771, 0.599], ["O", 0.0439, 0.6519, 0.1734], ["O", 0.1467, 0.6675, 0.9829], ["Ta", 0.2795, 0.003, 0.0593], ["O", 0.091, 0.0052, 0.05], ["O", 0.0475, 0.6254, 0.405], ["O", 0.143, 0.0054, 0.6577], ["Al", 0.1639, 0.7469, 0.1324], ["Al", 0.7578, 0.1591, 0.1316], ["O", 0.5821, 0.8288, 0.7716], ["O", 0.4227, 0.132, 0.7588], ["O", 0.8906, 0.0669, 0.1903], ["O", 0.0459, 0.0364, 0.3901], ["O", 0.6664, 0.6703, 0.4549], ["O", 0.3218, 0.5068, 0.7698], ["O", 0.5935, 0.2366, 0.137], ["Al", 0.2271, 0.3763, 0.7909], ["Ta", 0.721, 0.4985, 0.8631], ["O", 0.5241, 0.4832, 0.0429], ["O", 0.8661, 0.4675, 0.8015], ["O", 0.9215, 0.4858, 0.5527], ["O", 0.8129, 0.7747, 0.3284], ["O", 0.7632, 0.6504, 0.1285], ["O", 0.1873, 0.2168, 0.7901], ["Ta", 0.4023, 0.072, 0.6124], ["Ta", 0.832, 0.4505, 0.166], ["Ta", 0.0418, 0.0282, 0.2179], ["O", 0.7896, 0.9945, 0.382], ["O", 0.9881, 0.8331, 0.4533], ["O", 0.3533, 0.3252, 0.8735], ["O", 0.8607, 0.9272, 0.9286], ["Ta", 0.2374, 0.3391, 0.5146], ["O", 0.123, 0.434, 0.889], ["Al", 0.5706, 0.7406, 0.9031], ["O", 0.243, 0.2498, 0.3542], ["O", 0.3266, 0.458, 0.4513], ["O", 0.4579, 0.1227, 0.3067], ["O", 0.7031, 0.6575, 0.9054], ["O", 0.0454, 0.6137, 0.7411], ["Ta", 0.9913, 0.4696, 0.6939], ["Al", 0.5478, 0.8566, 0.1136], ["O", 0.773, 0.1616, 0.985], ["Ta", 0.8902, 0.9521, 0.4963], ["Ta", 0.8126, 0.7735, 0.0091], ["Al", 0.0885, 0.718, 0.8453], ["O", 0.4827, 0.7213, 0.0666], ["O", 0.5544, 0.4593, 0.4829], ["Ta", 0.5895, 0.5888, 0.571], ["Ta", 0.1161, 0.5118, 0.0299], ["O", 0.2621, 0.8427, 0.0666], ["Al", 0.1446, 0.0521, 0.5092], ["O", 0.5075, 0.6185, 0.2921], ["O", 0.3504, 0.9334, 0.6694], ["Ta", 0.6519, 0.9392, 0.6805], ["Ta", 0.4097, 0.5924, 0.144], ["O", 0.6703, 0.0328, 0.1811], ["O", 0.5795, 0.4164, 0.8342], ["O", 0.3523, 0.2373, 0.5698], ["Ta", 0.6899, 0.6547, 0.2841], ["Al", 0.4533, 0.484, 0.3714], ["O", 0.435, 0.4262, 0.2313], ["O", 0.2909, 0.0414, 0.4674], ["Al", 0.8154, 0.0683, 0.8843], ["O", 0.4533, 0.9787, 0.1089], ["O", 0.4663, 0.6388, 0.8521], ["O", 0.2765, 0.6576, 0.1991], ["Ta", 0.0472, 0.158, 0.7053], ["Al", 0.5307, 0.1027, 0.1804], ["O", 0.5559, 0.0217, 0.576], ["Al", 0.2236, 0.9087, 0.761], ["Al", 0.0117, 0.9649, 0.9237], ["Al", 0.319, 0.1627, 0.8688], ["O", 0.8081, 0.2958, 0.1839], ["O", 0.3171, 0.5215, 0.0167], ["O", 0.243, 0.7495, 0.768], ["O", 0.9352, 0.0707, 0.5995], ["Al", 0.7562, 0.9176, 0.2494], ["O", 0.6702, 0.476, 0.2338], ["O", 0.0976, 0.394, 0.4273], ["Ta", 0.9762, 0.7285, 0.3081], ["O", 0.1235, 0.1985, 0.5533], ["O", 0.9677, 0.4052, 0.275], ["O", 0.684, 0.5599, 0.6944], ["O", 0.7492, 0.4422, 0.0119], ["Al", 0.5671, 0.3841, 0.1565], ["O", 0.7185, 0.0503, 0.7689], ["O", 0.6452, 0.8462, 0.9939], ["O", 0.6291, 0.8155, 0.2376], ["O", 0.2322, 0.042, 0.2208], ["O", 0.0715, 0.1958, 0.1958], ["O", 0.849, 0.5665, 0.3134], ["O", 0.3349, 0.1555, 0.0216], ["Ta", 0.1168, 0.3279, 0.2686], ["O", 0.0853, 0.8704, 0.8355], ["O", 0.4492, 0.6569, 0.6152], ["O", 0.8561, 0.8555, 0.1409], ["O", 0.9631, 0.4736, 0.0578], ["O", 0.2663, 0.0053, 0.8832], ["O", 0.1808, 0.4217, 0.1562]]}, "structure_after_r2scan": {"lattice_angstrom": [[11.518, 0.069, 0.067], [0.069, 11.484, -0.077], [0.067, -0.077, 11.47]], "sites_fractional": [["O", 0.1594, 0.4095, 0.6529], ["Al", 0.3145, 0.1116, 0.329], ["O", 0.9407, 0.7155, 0.9337], ["O", 0.9704, 0.2988, 0.7113], ["Ta", 0.4336, 0.4648, 0.8975], ["Al", 0.3584, 0.6524, 0.7386], ["O", 0.0785, 0.8526, 0.2303], ["O", 0.9675, 0.0902, 0.8409], ["Al", 0.9701, 0.495, 0.4091], ["O", 0.7792, 0.8768, 0.6005], ["O", 0.0488, 0.6506, 0.169], ["O", 0.1503, 0.6708, 0.9808], ["Ta", 0.2791, 0.0032, 0.0553], ["O", 0.0919, 0.0044, 0.0482], ["O", 0.0472, 0.6254, 0.401], ["O", 0.1403, 0.0034, 0.6547], ["Al", 0.167, 0.7505, 0.1301], ["Al", 0.7575, 0.1609, 0.1333], ["O", 0.5833, 0.8233, 0.7723], ["O", 0.4218, 0.1284, 0.7542], ["O", 0.8909, 0.0703, 0.1906], ["O", 0.0449, 0.0381, 0.3888], ["O", 0.6694, 0.6689, 0.4579], ["O", 0.3223, 0.505, 0.7693], ["O", 0.593, 0.2379, 0.1359], ["Al", 0.2256, 0.3775, 0.7927], ["Ta", 0.7197, 0.4932, 0.8663], ["O", 0.5255, 0.4853, 0.0417], ["O", 0.868, 0.4706, 0.8067], ["O", 0.9195, 0.4879, 0.5545], ["O", 0.8113, 0.7774, 0.3306], ["O", 0.7643, 0.6515, 0.1296], ["O", 0.1852, 0.2173, 0.7909], ["Ta", 0.4028, 0.0679, 0.6065], ["Ta", 0.8318, 0.4498, 0.1688], ["Ta", 0.0411, 0.0298, 0.2176], ["O", 0.7888, 0.9986, 0.3839], ["O", 0.9896, 0.8354, 0.4493], ["O", 0.3511, 0.3238, 0.8728], ["O", 0.8599, 0.928, 0.9302], ["Ta", 0.2384, 0.3384, 0.5138], ["O", 0.1215, 0.4391, 0.891], ["Al", 0.5711, 0.7371, 0.9044], ["O", 0.2426, 0.2503, 0.353], ["O", 0.328, 0.4574, 0.4532], ["O", 0.4572, 0.1242, 0.3055], ["O", 0.7037, 0.6532, 0.9071], ["O", 0.0458, 0.6158, 0.7386], ["Ta", 0.9914, 0.4713, 0.6944], ["Al", 0.5472, 0.8563, 0.1144], ["O", 0.7755, 0.1651, 0.9866], ["Ta", 0.8888, 0.9536, 0.4966], ["Ta", 0.8127, 0.7731, 0.0107], ["Al", 0.0914, 0.7182, 0.844], ["O", 0.4861, 0.72, 0.0673], ["O", 0.5576, 0.4565, 0.4807], ["Ta", 0.5923, 0.5844, 0.5724], ["Ta", 0.1144, 0.5173, 0.0351], ["O", 0.2683, 0.8426, 0.0627], ["Al", 0.1443, 0.0506, 0.5071], ["O", 0.5049, 0.6228, 0.2977], ["O", 0.3483, 0.9311, 0.6634], ["Ta", 0.6511, 0.9362, 0.6828], ["Ta", 0.4107, 0.5932, 0.1465], ["O", 0.6712, 0.0347, 0.1818], ["O", 0.5794, 0.4087, 0.8362], ["O", 0.3524, 0.2352, 0.5678], ["Ta", 0.6874, 0.6579, 0.2872], ["Al", 0.4546, 0.4862, 0.3733], ["O", 0.4374, 0.4297, 0.2313], ["O", 0.2904, 0.0393, 0.4629], ["Al", 0.8135, 0.0687, 0.8845], ["O", 0.4545, 0.98, 0.1075], ["O", 0.4661, 0.6358, 0.8525], ["O", 0.2776, 0.6631, 0.201], ["Ta", 0.0462, 0.1591, 0.7053], ["Al", 0.5306, 0.1045, 0.1778], ["O", 0.5573, 0.0151, 0.5736], ["Al", 0.2218, 0.9074, 0.7567], ["Al", 0.0099, 0.9654, 0.9232], ["Al", 0.318, 0.1617, 0.8657], ["O", 0.8038, 0.2966, 0.1912], ["O", 0.3179, 0.5219, 0.0197], ["O", 0.2436, 0.7486, 0.7662], ["O", 0.9323, 0.0733, 0.5994], ["Al", 0.7547, 0.919, 0.2519], ["O", 0.6687, 0.4813, 0.236], ["O", 0.0985, 0.3958, 0.4282], ["Ta", 0.9751, 0.7289, 0.3066], ["O", 0.1236, 0.1979, 0.5533], ["O", 0.9654, 0.4034, 0.2789], ["O", 0.6825, 0.5498, 0.6968], ["O", 0.7479, 0.4388, 0.0163], ["Al", 0.5706, 0.387, 0.1541], ["O", 0.7135, 0.0489, 0.7728], ["O", 0.646, 0.8449, 0.9945], ["O", 0.627, 0.8179, 0.24], ["O", 0.2314, 0.0419, 0.2186], ["O", 0.0719, 0.1963, 0.1937], ["O", 0.85, 0.5699, 0.3131], ["O", 0.338, 0.1536, 0.0186], ["Ta", 0.1159, 0.3289, 0.2677], ["O", 0.0835, 0.8704, 0.8326], ["O", 0.4504, 0.6526, 0.6142], ["O", 0.8566, 0.8566, 0.1429], ["O", 0.9628, 0.4713, 0.0616], ["O", 0.2651, 0.0048, 0.879], ["O", 0.1809, 0.4231, 0.1569]]}, "run_times": ["r²SCAN and HSE06 on the channel's crystal in our DFT code (8 atoms): 28 s on 16 vCPUs (AMD EPYC).", "melt, quench and vibrations of the glass with PET-MAD, 6 runs (108 atoms): 1,697 to 1,790 s each on 4 vCPUs (AMD EPYC).", "r²SCAN relaxation of the glass in our DFT code, 6 runs (108 atoms): 125 to 575 s each on 16 vCPUs (AMD EPYC).", "levels of the glass in our DFT code, once with HSE06 and twice with dielectric-dependent PBE0, 6 runs (108 atoms): 189 to 618 s each on 16 vCPUs (AMD EPYC, Intel Xeon).", "melt and quench of the insulator on the channel with PET-MAD, 10 runs (250 atoms): 1,145 to 1,664 s each on 16 vCPUs (AMD EPYC).", "r²SCAN relaxation of the stack in our DFT code, 10 runs (250 atoms): 210 to 561 s each on 16 vCPUs (AMD EPYC, Intel Xeon)."]}